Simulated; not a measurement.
{"formula": "Rb2NaSrCl5", "space_group": "Cmc2_1", "property": "orbital make-up of the electronic states", "method": {"name": "r²SCAN+rVV10, with Löwdin's projections of the states", "program": "our DFT code", "known_error": "In our tests on 61 crystals, our DFT code and VASP agreed within 0.05 eV on a centre and 1 point on a share nine times in ten, but another choice of orbitals often changes a share by 10 to 60% of itself, and typically moves a centre by 0.1 eV, or by 0.3 for an early metal's d and 0.7 for a metal's p."}, "notes": ["Our DFT code projects the states on free atoms' orbitals, made orthogonal by Löwdin's method, and our own script averages over energy, so counts and shares are approximate.", "A shell's centre is the mean energy of the middle 80% of its filled states, over all its element's atoms, and its marks are the means around their 10% and 90% points. Its count includes its share of the bonds, so a formally empty shell has one too.", "Energies are from the valence-band top, and states are counted down to −17 eV. A shell may have gaps between its marks, so its centre is a mean and needn't be a level. Weight in a distant band can pull a mark far out, and the centre too.", "The shares of the highest filled and the lowest empty state are means over any states that are degenerate with them. Those within 0.3 eV can differ, since a flatter band nearby can outweigh that state.", "The empty d shell of Sr is projected on for the shares, and not for the counts.", "The d shell of Sr is wide enough to take in part of the neighbours' states, so its weight in the filled states can be too high.", "These states are calculated without spin–orbit coupling, which would split Rb 4p.", "The remaining notes are on the crystal's structure and ground state.", "The gap of a halide in r²SCAN+rVV10 is typically 25 to 35% too narrow, by our tests."], "caution": "Some of these results are doubtful; see the notes after them.", "values": {"filled_shells": {"Rb 4p": {"electrons_per_atom": 6.0, "centre_eV": -8.38, "lower_mark_eV": -8.5, "upper_mark_eV": -8.3}, "Cl 3p": {"electrons_per_atom": 5.8, "centre_eV": -0.96, "lower_mark_eV": -1.7, "upper_mark_eV": -0.2}}, "shares_within_0.3_eV_of_the_valence_band_top_percent": {"Cl 3p": 97, "the rest": 2}, "shares_within_0.3_eV_of_the_conduction_band_bottom_percent": {"Sr 4d": 8, "Cl 3p": 2, "the rest": 90}, "shares_of_the_highest_filled_state_percent": {"Cl 3p": 99, "the rest": 1}, "shares_of_the_lowest_empty_state_percent": {"Sr 4d": 3, "the rest": 97}}, "structure": {"cell": {"a": 4.428, "b": 18.71, "c": 13.029}, "sites": [["Rb", "4a", 0, 0.1083, 0], ["Rb", "4a", 0, 0.1253, 0.3985], ["Na", "4a", 0, 0.4881, 0.2203], ["Sr", "4a", 0, 0.2128, 0.6885], ["Cl", "4a", 0, 0.063, 0.6456], ["Cl", "4a", 0, 0.2817, 0.0432], ["Cl", "4a", 0, 0.3026, 0.3312], ["Cl", "4a", 0, 0.3662, 0.695], ["Cl", "4a", 0, 0.5012, 0.4201]], "relaxed_in": "r²SCAN+rVV10", "starting_structure": "a calculated one from the Alexandria database"}, "ground_state": {"method": "r²SCAN+rVV10", "program": "our DFT code", "energy_above_hull_meV_per_atom": 41, "magnetic_order": "none"}, "notes_on_the_results": {"notes": ["The highest energy at which Rb 4p holds most of the states is −8.24 eV, and the next band begins 6.20 eV above that.", "The rest of the states lies in shells that aren't named, such as most elements' outer s, or in no orbital, as between the atoms. At the conduction-band bottom it is so large that the named shells are a poor description. Most metals' empty p shells aren't projected on, so their neighbours' counts and shares take in part of that weight."]}, "run_times": {"this_property": ["Our DFT code, r²SCAN+rVV10 single point with density of states, 2 runs (18 atoms, 108 k-points, 845-point k-mesh for the density of states): 75 to 77 s each on 16 vCPUs (AMD EPYC).", "Of these, the runs added for the analysis of the shells (methods run: r²SCAN+rVV10) used 20 vCPU-minutes.", "Of these, the runs added for the analysis of the band edges (methods run: r²SCAN+rVV10) used 21 vCPU-minutes.", "A calculation may also rest on runs that weren't added for it."]}}